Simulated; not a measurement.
{"formula": "ZrGeSi", "space_group": "Cmcm", "property": "electric field gradients and quadrupole couplings", "method": {"name": "r²SCAN", "program": "dft", "known_error": "In our tests on 74 crystals, 83 quadrupole couplings of various elements lay typically 10% from the measured ones, and within 25% four times in five, though small ones can be far off."}, "notes": ["The gradients are for atoms at rest. Vzz is the tensor's principal value of largest size. A coupling is the size of eQVzz/h, for the isotope's tabulated quadrupole moment Q (Stone, IAEA, INDC(NDS)-0833, 2021)."], "caution": "Some of these results are doubtful; see the notes after them.", "structure": {"cell": {"a": 3.761, "b": 15.028, "c": 3.718}, "sites": [["Zr", "4c", 0, 0.103, 0.25], ["Ge", "4c", 0, 0.7496, 0.25], ["Si", "4c", 0, 0.4494, 0.25]], "relaxed_in": "r²SCAN", "starting_structure": "a calculated one from the Alexandria database"}, "values": {"sites": {"Zr": {"Vzz_1e21_V_per_m2": -1.1, "asymmetry": 0.28, "isotope": "91Zr", "quadrupole_coupling_size_MHz": 4.67, "highest_NQR_line_MHz": 1.38}, "Ge": {"Vzz_1e21_V_per_m2": -12.3, "asymmetry": 0.01, "Vzz_axis": "along b", "isotope": "73Ge", "quadrupole_coupling_size_MHz": 58.1, "highest_NQR_line_MHz": 9.68}, "Si": {"Vzz_1e21_V_per_m2": 3.0, "asymmetry": 0.68}}}, "ground_state": {"method": "r²SCAN", "program": "dft", "energy_above_hull_meV_per_atom": 8, "magnetic_order": "none"}, "notes_on_the_results": {"notes": ["By Löwdin's projections, Ge's p orbital along the axis of Vzz holds 1.10 electrons, and the two across it 0.83 each on average. These counts move charge from anions to cations, so they compare only between sites with like neighbours, and to about 0.03 electron. In our tests such counts followed large changes of a gradient, but not always those of about 10%.", "At Zr and Si, a coarser mesh of k-points may change the gradient by up to a quarter, or by 0.04 × 10²¹ V/m² where it is small."]}, "run_times": {"this_property": ["r²SCAN single point with electric field gradients (6 atoms, 3,840 k-points): 15 s on 16 vCPUs (AMD EPYC).", "r²SCAN single point with electric field gradients (6 atoms, 1,728 k-points): 22 s on 4 vCPUs (AMD EPYC).", "r²SCAN single point (6 atoms, 880 k-points): 16 s on 4 vCPUs (AMD EPYC).", "Together these used 6.5 vCPU-minutes."]}}